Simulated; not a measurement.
{"formula": "Hg2Ge2AsP3", "space_group": "C2", "property": "point defect", "of": {"defect": "La on Hg's site"}, "method": {"name": "HSE06 supercell at one k-point, with the atoms held where r²SCAN left them after a search in PBEsol, and corrected for its size", "program": "VASP 6.6.1, with our DFT code for the band gap and the permittivities, and pydefect 0.10.1 for the correction", "known_error": "Twenty donors' levels were 0.13 eV from measured ones on average, but the eight deeper than 0.1 eV were 0.3 off and the worst 1.2; those tests had no host whose gap r²SCAN closes."}, "notes": ["VASP then ran HSE06 on two of the defect's structures and on the perfect cell, with the atoms held. Those are the states that were stable in r²SCAN or might become so, with any other spin that lay lowest in PBEsol but that neither of the two could hold, and the hybrid hasn't tested any other charge. The valence-band top is the perfect cell's highest level, moved by r²SCAN's step from its k-point to the true top, and the gap of 0.5 eV is HSE06's by our DFT code. Spin–orbit coupling is left out, and may narrow that gap by up to a few tenths of an eV.", "Where La has a partly filled d or f shell, its levels are less sure, since its structures and spins come from semilocal functionals, and a hybrid too can misplace such a shell.", "A shallow level's depth isn't the hybrid's own, since the model takes its mass and permittivity from the study in r²SCAN.", "The remaining notes are on the crystal's structure and ground state.", "The ground state's two gaps alone don't show whether spin–orbit coupling has inverted the bands."], "caution": "Some of these results are doubtful; see the notes after them.", "structure": {"cell": {"a": 12.421, "b": 5.773, "c": 5.803, "beta": 117.37}, "sites": [["Hg", "4c", 0.1303, 0, 0.8684], ["Ge", "4c", 0.1263, 0.4854, 0.38], ["As", "2a", 0, 0.7164, 0], ["P", "2b", 0, 0.2701, 0.5], ["P", "4c", 0.2494, 0.2365, 0.282]], "relaxed_in": "r²SCAN", "starting_structure": "a calculated one from the Open Quantum Materials Database"}, "values": {"host_band_gap_eV": 0.49, "stable_charges": [1, 0], "transition_levels": [{"charges": "+1/0", "above_valence_band_eV": 0.49, "below_conduction_band_eV": 0.0, "kind": "shallow donor"}]}, "ground_state": {"method": "r²SCAN", "program": "our DFT code", "energy_above_hull_meV_per_atom": 22, "magnetic_order": "none"}, "notes_on_the_results": {"notes": ["Charges from +1 to −1 were calculated, in a supercell of 48 atoms whose images lie 10.7 Å apart. There, at one mean-value k-point, away from Γ, VASP relaxed twelve defect structures with PBEsol, and then, with r²SCAN, the best at each charge that the defect held. A relaxation stops, often at its first step in the second functional, once it is predicted to gain under 4 meV more in the first or 8 meV in the second, and that gain is counted. One that runs out of steps may have up to 50 meV left. The size correction (after Kumagai and Oba) uses a static permittivity of 19 to 21 by axis, from our DFT code's perturbation theory with r²SCAN. That functional gives this crystal a direct gap of only 0.09 eV, so the permittivity is a rough one, from a coarse k-mesh that avoids the points of high symmetry.", "As the Fermi level rises through the gap, the defect's charge goes from +1 to 0. (+1/0) is shallow: no deeper state of its electron was found, and a hydrogen-like model with a calculated band mass of 0.056 free-electron masses binds it by under 0.01 eV. No negative state was found to be stable in the gap.", "Counting from the valence-band top, the study from r²SCAN's energies, in the same gap, has (+1/0) shallow, under 0.01 eV from the conduction-band bottom by a hydrogen-like model.", "At a charge of +1, it has 3 P at 2.78 Å, 1 As at 3.16 Å, 1 Hg at 3.36 Å and 1 Ge at 3.36 Å, where Hg had 3 P at 2.55 Å and 1 As at 2.65 Å, and lies 0.8 Å off the site.", "With so narrow a gap in r²SCAN the bands are far from parabolic, so the band mass is rough, and so is a shallow level's depth. Only the nearest neighbours are listed, so longer bonds may be left out.", "The remaining notes are on the crystal's structure and ground state.", "In r²SCAN, a gap as narrow as this crystal's is often half the real one, or less."]}, "run_times": {"this_property": ["Our DFT code, r²SCAN single point (8 atoms, 48 k-points): 9 s on 4 vCPUs (Intel Xeon Platinum 8488C).", "Our DFT code, HSE06 single point (8 atoms, 75 k-points): 58 s on 16 vCPUs (AMD EPYC).", "Our DFT code, HSE06 single point with band energies (8 atoms, 75 k-points, bands at 5 k-points): 1.8 min on 16 vCPUs (AMD EPYC).", "Our DFT code, r²SCAN single point with band energies (8 atoms, 5×5×5 k-mesh, bands at 4 k-points): 12 s on 4 vCPUs (AMD EPYC).", "Our DFT code, r²SCAN DFPT permittivity and Born charges with their ground state (8 atoms, 50 k-points): 1.9 min on 16 vCPUs (AMD EPYC).", "Our DFT code, r²SCAN DFPT Γ-point phonons with their ground state (8 atoms, 50 k-points): 11 min on 16 vCPUs (AMD EPYC).", "pydefect, finite-size charge corrections, 12 runs: 2 to 3 s each on 4 vCPUs (AMD EPYC), summing to 28 s.", "Its runs, timed or not, include those on the perfect crystal, and the semilocal search for the defect's structures."]}}